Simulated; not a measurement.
{"series": "A free film of a compound in the phase polar orthorhombic (Pca2₁) with (111) faces, 6 layers of cations thick, in a 1×2 cell, at its crystal's own lattice, with 2 × (OH⁻ added on the polarisation's positive face and H⁺ added on its negative one) in the cell, doped with 1 × (1 Si for the host's cation) in the cell", "what_changes": "the compound", "about": "These values are gathered from the members' own records, and the series may have further members that aren't given here. A pair of members is compared in the methods that have both. The methods disagree on it if two put it in opposite orders, each by more than any stated margin, and it's otherwise too close to tell if one is within that margin. Signs are counted likewise. A percentage is null where the mean size is within the margin. Agreement between methods doesn't show that they're right.", "quantities": [{"quantity": "the segregation energy from the middle to the top layer, in eV for each atom of the first-named dopant", "methods_and_checks": ["Single points, in VASP unless another code is named, on r²SCAN+rVV10 structures that the learned potential PET-MAD searched, at 0 K with static nuclei. One-shot HSE06 is HSE06's energy and levels on r²SCAN+rVV10's orbitals, without self-consistency. Each member is in the lowest form that was found to keep its phase and its dopants' depth, and their sites in those needn't be alike. r²SCAN+rVV10's segregation energies, against 4 estimated from annealed surfaces (Y in ZrO2 and Al2O3, Ca in MgO and Mg in Al2O3): 143% off on average (our mark is 50%), and 3 are too large in size; 4 of 4 have the right sign. This missed our marks. Their trends across dopants, and the solution energies, are unchecked. A search with twice the effort, from another seed, found a lower form, by over 0.05 eV a cell, in 3 of 35 of the dopants' depths that keep their phase. The largest gain was 1.05 eV a cell, or 70% of their mean solution energy."], "members": [{"member": "HfO2", "note": "Its top is the polarisation's negative face.", "r²SCAN+rVV10": -1.386, "r²SCAN": -1.458, "PBEsol": -1.18, "LDA": -1.045, "one-shot HSE06": -1.458}, {"member": "ZrO2", "note": "Its record lists doubts. Its top is the polarisation's negative face.", "r²SCAN+rVV10": -1.466, "r²SCAN": -1.547, "PBEsol": -1.208, "LDA": -1.064, "one-shot HSE06": -1.517}, {"member": "Hf0.5Zr0.5O2", "note": "Its record lists doubts. Its top is the polarisation's negative face.", "r²SCAN+rVV10": -1.662, "r²SCAN": -1.702, "PBEsol": -1.353, "LDA": -1.265, "one-shot HSE06": -1.664}], "agreement": {"margin": 0.03, "all methods": {"on_each_member's_sign": {"agree": 3, "disagree": 0}, "on_each_pair's_order": {"agree": 2, "disagree": 0, "too_close_to_tell": 1}}, "r²SCAN against r²SCAN+rVV10": {"on_each_member's_sign": {"agree": 3, "disagree": 0}, "on_each_pair's_order": {"agree": 3, "disagree": 0}, "mean_difference": -0.0643, "mean_absolute_difference_as_percent_of_the_mean_size": 4.3, "mean_absolute_difference_in_changes_between_members_as_percent_of_their_mean_size": 14.9}, "PBEsol against r²SCAN+rVV10": {"on_each_member's_sign": {"agree": 3, "disagree": 0}, "on_each_pair's_order": {"agree": 2, "disagree": 0, "too_close_to_tell": 1}, "mean_difference": 0.258, "mean_absolute_difference_as_percent_of_the_mean_size": 17.1, "mean_absolute_difference_in_changes_between_members_as_percent_of_their_mean_size": 37.3}, "LDA against r²SCAN+rVV10": {"on_each_member's_sign": {"agree": 3, "disagree": 0}, "on_each_pair's_order": {"agree": 2, "disagree": 0, "too_close_to_tell": 1}, "mean_difference": 0.38, "mean_absolute_difference_as_percent_of_the_mean_size": 25.3, "mean_absolute_difference_in_changes_between_members_as_percent_of_their_mean_size": 22.1}, "one-shot HSE06 against r²SCAN+rVV10": {"on_each_member's_sign": {"agree": 3, "disagree": 0}, "on_each_pair's_order": {"agree": 3, "disagree": 0}, "mean_difference": -0.0417, "mean_absolute_difference_as_percent_of_the_mean_size": 2.8, "mean_absolute_difference_in_changes_between_members_as_percent_of_their_mean_size": 25.4}}}, {"quantity": "the segregation energy from the middle to the bottom layer, in eV for each atom of the first-named dopant", "methods_and_checks": ["Single points, in VASP unless another code is named, on r²SCAN+rVV10 structures that the learned potential PET-MAD searched, at 0 K with static nuclei. One-shot HSE06 is HSE06's energy and levels on r²SCAN+rVV10's orbitals, without self-consistency. Each member is in the lowest form that was found to keep its phase and its dopants' depth, and their sites in those needn't be alike. r²SCAN+rVV10's segregation energies, against 4 estimated from annealed surfaces (Y in ZrO2 and Al2O3, Ca in MgO and Mg in Al2O3): 143% off on average (our mark is 50%), and 3 are too large in size; 4 of 4 have the right sign. This missed our marks. Their trends across dopants, and the solution energies, are unchecked. A search with twice the effort, from another seed, found a lower form, by over 0.05 eV a cell, in 3 of 35 of the dopants' depths that keep their phase. The largest gain was 1.05 eV a cell, or 70% of their mean solution energy."], "members": [{"member": "HfO2", "note": "Its top is the polarisation's negative face.", "r²SCAN+rVV10": -1.651, "r²SCAN": -1.686, "PBEsol": -1.57, "LDA": -1.663, "one-shot HSE06": -1.819}, {"member": "ZrO2", "note": "Its record lists doubts. Its top is the polarisation's negative face.", "r²SCAN+rVV10": -1.649, "r²SCAN": -1.631, "PBEsol": -1.649, "LDA": -1.815, "one-shot HSE06": -1.773}, {"member": "Hf0.5Zr0.5O2", "note": "Its record lists doubts. Its top is the polarisation's negative face.", "r²SCAN+rVV10": -1.815, "r²SCAN": -1.733, "PBEsol": -1.721, "LDA": -1.985, "one-shot HSE06": -1.827}], "agreement": {"margin": 0.03, "all methods": {"on_each_member's_sign": {"agree": 3, "disagree": 0}, "on_each_pair's_order": {"agree": 1, "disagree": 1, "too_close_to_tell": 1}}, "r²SCAN against r²SCAN+rVV10": {"on_each_member's_sign": {"agree": 3, "disagree": 0}, "on_each_pair's_order": {"agree": 2, "disagree": 0, "too_close_to_tell": 1}, "mean_difference": 0.0217, "mean_absolute_difference_as_percent_of_the_mean_size": 2.6, "mean_absolute_difference_in_changes_between_members_as_percent_of_their_mean_size": 70.5}, "PBEsol against r²SCAN+rVV10": {"on_each_member's_sign": {"agree": 3, "disagree": 0}, "on_each_pair's_order": {"agree": 2, "disagree": 0, "too_close_to_tell": 1}, "mean_difference": 0.0583, "mean_absolute_difference_as_percent_of_the_mean_size": 3.4, "mean_absolute_difference_in_changes_between_members_as_percent_of_their_mean_size": 56.6}, "LDA against r²SCAN+rVV10": {"on_each_member's_sign": {"agree": 3, "disagree": 0}, "on_each_pair's_order": {"agree": 2, "disagree": 0, "too_close_to_tell": 1}, "mean_difference": -0.116, "mean_absolute_difference_as_percent_of_the_mean_size": 6.8, "mean_absolute_difference_in_changes_between_members_as_percent_of_their_mean_size": 95.2}, "one-shot HSE06 against r²SCAN+rVV10": {"on_each_member's_sign": {"agree": 3, "disagree": 0}, "on_each_pair's_order": {"agree": 1, "disagree": 0, "too_close_to_tell": 2}, "mean_difference": -0.101, "mean_absolute_difference_as_percent_of_the_mean_size": 5.9, "mean_absolute_difference_in_changes_between_members_as_percent_of_their_mean_size": 94.0}}}, {"quantity": "the solution energy in the middle, against the dopants' and the host's own compounds, in eV for each atom of the first-named dopant", "methods_and_checks": ["Single points, in VASP unless another code is named, on r²SCAN+rVV10 structures that the learned potential PET-MAD searched, at 0 K with static nuclei. One-shot HSE06 is HSE06's energy and levels on r²SCAN+rVV10's orbitals, without self-consistency. Each member is in the lowest form that was found to keep its phase and its dopants' depth, and their sites in those needn't be alike. r²SCAN+rVV10's segregation energies, against 4 estimated from annealed surfaces (Y in ZrO2 and Al2O3, Ca in MgO and Mg in Al2O3): 143% off on average (our mark is 50%), and 3 are too large in size; 4 of 4 have the right sign. This missed our marks. Their trends across dopants, and the solution energies, are unchecked. A search with twice the effort, from another seed, found a lower form, by over 0.05 eV a cell, in 3 of 35 of the dopants' depths that keep their phase. The largest gain was 1.05 eV a cell, or 70% of their mean solution energy."], "members": [{"member": "HfO2", "note": "Its top is the polarisation's negative face.", "r²SCAN+rVV10": 2.153, "r²SCAN": 2.303, "PBEsol": 1.976, "LDA": 1.831, "one-shot HSE06": 2.446}, {"member": "ZrO2", "note": "Its record lists doubts. Its top is the polarisation's negative face.", "r²SCAN+rVV10": 2.073, "r²SCAN": 2.226, "PBEsol": 1.9, "LDA": 1.759, "one-shot HSE06": 2.384}, {"member": "Hf0.5Zr0.5O2", "note": "Its record lists doubts. Its top is the polarisation's negative face.", "r²SCAN+rVV10": 2.238, "r²SCAN": 2.358, "PBEsol": 2.021, "LDA": 1.921, "one-shot HSE06": 2.499}], "agreement": {"margin": 0.03, "all methods": {"on_each_member's_sign": {"agree": 3, "disagree": 0}, "on_each_pair's_order": {"agree": 3, "disagree": 0}}, "r²SCAN against r²SCAN+rVV10": {"on_each_member's_sign": {"agree": 3, "disagree": 0}, "on_each_pair's_order": {"agree": 3, "disagree": 0}, "mean_difference": 0.141, "mean_absolute_difference_as_percent_of_the_mean_size": 6.5, "mean_absolute_difference_in_changes_between_members_as_percent_of_their_mean_size": 20.0}, "PBEsol against r²SCAN+rVV10": {"on_each_member's_sign": {"agree": 3, "disagree": 0}, "on_each_pair's_order": {"agree": 3, "disagree": 0}, "mean_difference": -0.189, "mean_absolute_difference_as_percent_of_the_mean_size": 8.8, "mean_absolute_difference_in_changes_between_members_as_percent_of_their_mean_size": 26.7}, "LDA against r²SCAN+rVV10": {"on_each_member's_sign": {"agree": 3, "disagree": 0}, "on_each_pair's_order": {"agree": 3, "disagree": 0}, "mean_difference": -0.318, "mean_absolute_difference_as_percent_of_the_mean_size": 14.7, "mean_absolute_difference_in_changes_between_members_as_percent_of_their_mean_size": 4.8}, "one-shot HSE06 against r²SCAN+rVV10": {"on_each_member's_sign": {"agree": 3, "disagree": 0}, "on_each_pair's_order": {"agree": 3, "disagree": 0}, "mean_difference": 0.288, "mean_absolute_difference_as_percent_of_the_mean_size": 13.4, "mean_absolute_difference_in_changes_between_members_as_percent_of_their_mean_size": 30.3}}}, {"quantity": "the solution energy in the top layer, against the dopants' and the host's own compounds, in eV for each atom of the first-named dopant", "methods_and_checks": ["Single points, in VASP unless another code is named, on r²SCAN+rVV10 structures that the learned potential PET-MAD searched, at 0 K with static nuclei. One-shot HSE06 is HSE06's energy and levels on r²SCAN+rVV10's orbitals, without self-consistency. Each member is in the lowest form that was found to keep its phase and its dopants' depth, and their sites in those needn't be alike. r²SCAN+rVV10's segregation energies, against 4 estimated from annealed surfaces (Y in ZrO2 and Al2O3, Ca in MgO and Mg in Al2O3): 143% off on average (our mark is 50%), and 3 are too large in size; 4 of 4 have the right sign. This missed our marks. Their trends across dopants, and the solution energies, are unchecked. A search with twice the effort, from another seed, found a lower form, by over 0.05 eV a cell, in 3 of 35 of the dopants' depths that keep their phase. The largest gain was 1.05 eV a cell, or 70% of their mean solution energy."], "members": [{"member": "HfO2", "note": "Its top is the polarisation's negative face.", "r²SCAN+rVV10": 0.767, "r²SCAN": 0.845, "PBEsol": 0.796, "LDA": 0.785, "one-shot HSE06": 0.987}, {"member": "ZrO2", "note": "Its record lists doubts. Its top is the polarisation's negative face.", "r²SCAN+rVV10": 0.606, "r²SCAN": 0.679, "PBEsol": 0.692, "LDA": 0.694, "one-shot HSE06": 0.867}, {"member": "Hf0.5Zr0.5O2", "note": "Its record lists doubts. Its top is the polarisation's negative face.", "r²SCAN+rVV10": 0.576, "r²SCAN": 0.656, "PBEsol": 0.669, "LDA": 0.656, "one-shot HSE06": 0.835}], "agreement": {"margin": 0.03, "all methods": {"on_each_member's_sign": {"agree": 3, "disagree": 0}, "on_each_pair's_order": {"agree": 2, "disagree": 0, "too_close_to_tell": 1}}, "r²SCAN against r²SCAN+rVV10": {"on_each_member's_sign": {"agree": 3, "disagree": 0}, "on_each_pair's_order": {"agree": 2, "disagree": 0, "too_close_to_tell": 1}, "mean_difference": 0.077, "mean_absolute_difference_as_percent_of_the_mean_size": 11.9, "mean_absolute_difference_in_changes_between_members_as_percent_of_their_mean_size": 3.7}, "PBEsol against r²SCAN+rVV10": {"on_each_member's_sign": {"agree": 3, "disagree": 0}, "on_each_pair's_order": {"agree": 2, "disagree": 0, "too_close_to_tell": 1}, "mean_difference": 0.0693, "mean_absolute_difference_as_percent_of_the_mean_size": 10.7, "mean_absolute_difference_in_changes_between_members_as_percent_of_their_mean_size": 33.5}, "LDA against r²SCAN+rVV10": {"on_each_member's_sign": {"agree": 3, "disagree": 0}, "on_each_pair's_order": {"agree": 2, "disagree": 0, "too_close_to_tell": 1}, "mean_difference": 0.062, "mean_absolute_difference_as_percent_of_the_mean_size": 9.5, "mean_absolute_difference_in_changes_between_members_as_percent_of_their_mean_size": 36.6}, "one-shot HSE06 against r²SCAN+rVV10": {"on_each_member's_sign": {"agree": 3, "disagree": 0}, "on_each_pair's_order": {"agree": 2, "disagree": 0, "too_close_to_tell": 1}, "mean_difference": 0.247, "mean_absolute_difference_as_percent_of_the_mean_size": 38.0, "mean_absolute_difference_in_changes_between_members_as_percent_of_their_mean_size": 21.5}}}, {"quantity": "the change in the top's vacuum level over the bottom's, with the dopants in the top layer, in eV", "methods_and_checks": ["Single points, in VASP unless another code is named, on r²SCAN+rVV10 structures that the learned potential PET-MAD searched, at 0 K with static nuclei. One-shot HSE06 is HSE06's energy and levels on r²SCAN+rVV10's orbitals, without self-consistency. Each member is in the lowest form that was found to keep its phase and its dopants' depth, and their sites in those needn't be alike. It hasn't been checked against measurements. A search with twice the effort, from another seed, found a lower form, by over 0.05 eV a cell, in 3 of 35 of the dopants' depths that keep their phase. The largest gain was 1.05 eV a cell, or 70% of their mean solution energy. With hydrogen on the faces, the levels depend on which of several nearly tied arrangements is lowest. In 33 of our first 94 watered films with several forms, those within 0.1 eV of each other differed by over 0.5 eV in the vacuum's step, and by up to 1.9 eV, or 30% of an ionisation energy. A doped film often has several nearly tied forms, and which is lowest can change the vacuum's step by 1 eV, or as much as its whole size."], "members": [{"member": "HfO2", "note": "Its top is the polarisation's negative face.", "r²SCAN+rVV10": 0.3, "r²SCAN": 0.3, "PBEsol": 0.28, "LDA": 0.28}, {"member": "ZrO2", "note": "Its record lists doubts. Its top is the polarisation's negative face.", "r²SCAN+rVV10": 0.28, "r²SCAN": 0.29, "PBEsol": 0.26, "LDA": 0.26}, {"member": "Hf0.5Zr0.5O2", "note": "Its record lists doubts. Its top is the polarisation's negative face.", "r²SCAN+rVV10": 0.31, "r²SCAN": 0.31, "PBEsol": 0.28, "LDA": 0.29}], "agreement": {"margin": 0.05, "all methods": {"on_each_member's_sign": {"agree": 3, "disagree": 0}, "on_each_pair's_order": {"agree": 0, "disagree": 0, "too_close_to_tell": 3}}, "r²SCAN against r²SCAN+rVV10": {"on_each_member's_sign": {"agree": 3, "disagree": 0}, "on_each_pair's_order": {"agree": 0, "disagree": 0, "too_close_to_tell": 3}, "mean_difference": 0.00333, "mean_absolute_difference_as_percent_of_the_mean_size": 1.1, "mean_absolute_difference_in_changes_between_members_as_percent_of_their_mean_size": null}, "PBEsol against r²SCAN+rVV10": {"on_each_member's_sign": {"agree": 3, "disagree": 0}, "on_each_pair's_order": {"agree": 0, "disagree": 0, "too_close_to_tell": 3}, "mean_difference": -0.0233, "mean_absolute_difference_as_percent_of_the_mean_size": 7.9, "mean_absolute_difference_in_changes_between_members_as_percent_of_their_mean_size": null}, "LDA against r²SCAN+rVV10": {"on_each_member's_sign": {"agree": 3, "disagree": 0}, "on_each_pair's_order": {"agree": 0, "disagree": 0, "too_close_to_tell": 3}, "mean_difference": -0.02, "mean_absolute_difference_as_percent_of_the_mean_size": 6.7, "mean_absolute_difference_in_changes_between_members_as_percent_of_their_mean_size": null}}}]}